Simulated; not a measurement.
{"formula": "Sr2Cu2Sn", "space_group": "C2/c", "property": "Bader charges", "method": {"name": "r²SCAN, with Bader's analysis of the density", "program": "our DFT code", "known_error": "In our tests on over 100 crystals, our DFT code's and VASP's mean charges of an element differed by 0.01 e in the median, and by about 0.3 e at most, in perchlorates, where our DFT code's match a calculation with all the electrons."}, "notes": ["A Bader charge is not an oxidation state: in a salt it's usually smaller, and in an alloy it also counts how the atoms share the space.", "Our own script averages the atoms' charges, and gives any maximum of the density on a bond between two like atoms of a non-metal or metalloid to those atoms.", "Electrons between the atoms, as in an electride, count as an atom's unless the density has a maximum there.", "The values leave out spin–orbit coupling."], "structure": {"cell": {"a": 10.222, "b": 5.92, "c": 8.477, "beta": 104.07}, "sites": [["Sr", "8f", 0.149, 0.1438, 0.1493], ["Cu", "8f", 0.1433, 0.3581, 0.4971], ["Sn", "4e", 0, 0.6425, 0.25]], "relaxed_in": "r²SCAN", "starting_structure": "a calculated one from the Alexandria database"}, "values": {"mean_charges_e": {"Sr": 1.3, "Cu": -0.68, "Sn": -1.23}, "mean_basin_volumes_Å3": {"Sr": 20.4, "Cu": 23.0, "Sn": 37.7}}, "ground_state": {"method": "r²SCAN", "program": "our DFT code", "energy_above_hull_meV_per_atom": 123, "magnetic_order": "none"}, "run_times": {"this_property": ["Our DFT code, r²SCAN single point with Bader charges (10 atoms, 405 k-points): 10 s on 16 vCPUs (AMD EPYC)."]}}